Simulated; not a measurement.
{"formula": "YRuAl5", "space_group": "P4/mmm", "property": "Bader charges", "method": {"name": "r²SCAN, with Bader's analysis of the density", "program": "our DFT code", "known_error": "In our tests on over 100 crystals, our DFT code's and VASP's mean charges of an element differed by 0.01 e in the median, and by about 0.3 e at most, in perchlorates, where our DFT code's match a calculation with all the electrons."}, "notes": ["Sites are numbered by element in the order of the structure's list, and are given only where an element's atoms differ by 0.05 e or more.", "A Bader charge is not an oxidation state: in a salt it's usually smaller, and in an alloy it also counts how the atoms share the space.", "Our own script averages the atoms' charges, and gives any maximum of the density on a bond between two like atoms of a non-metal or metalloid to those atoms.", "Electrons between the atoms, as in an electride, count as an atom's unless the density has a maximum there."], "structure": {"cell": {"a": 4.272, "c": 6.932}, "sites": [["Y", "1a", 0, 0, 0], ["Ru", "1b", 0, 0, 0.5], ["Al", "1c", 0.5, 0.5, 0], ["Al", "4i", 0, 0.5, 0.3084]], "relaxed_in": "r²SCAN", "starting_structure": "a calculated one from the Open Quantum Materials Database"}, "values": {"mean_charges_e": {"Y": 1.36, "Ru": -4.64, "Al": 0.66}, "charges_of_unlike_sites_e": {"Al1": -0.73, "Al2": 1.0}, "mean_basin_volumes_Å3": {"Y": 15.4, "Ru": 38.2, "Al": 14.6}}, "ground_state": {"method": "r²SCAN", "program": "our DFT code", "energy_above_hull_meV_per_atom": 52, "magnetic_order": "none"}, "run_times": {"this_property": ["Our DFT code, r²SCAN single point with Bader charges (7 atoms, 640 k-points): 13 s on 4 vCPUs (AMD EPYC)."]}}